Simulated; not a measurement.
{"step": "SiICH3* → CH3* + SiI*", "face": "HfSi(210)", "about": "Part of a network of reactions for the thermal atomic layer deposition of HfSi on itself. The slab was cut from the crystal at rev-vdW-DF2's lattice (a = 6.878, b = 3.778, c = 5.234 Å), and is 6.0 Å thick, with its lowest 42% of atoms held and Si outermost. In rev-vdW-DF2 it had the lowest surface energy of 39 endings of 9 low-index faces that aren't polar, each in its smallest cell, at chemical potentials midway between those of the film's equilibria with its two neighbouring solids. In rev-vdW-DF2's tests of this slab with Cl, CO and an adatom, a finer k-mesh than the energies' moved an energy of adsorption by up to 0.004 eV (0.2%), a wider cell (where the site was the same) by 0.009 eV (0.5%), and more held layers by 0.07 eV (4.1%), where the percentages are of those energies' mean size.", "method": "Plane-wave PAW DFT in our DFT code. rev-vdW-DF2 made the structures and vibrations, from starts that learned potentials proposed, and r²SCAN+rVV10, optB88-vdW and RPBE are single points on those structures. optB88-vdW is close kin to rev-vdW-DF2, so their agreement shows little, and RPBE has no dispersion, so it binds large fragments too weakly. A star marks what is adsorbed. Each fragment is alone in its cell on a clean face, where a film that grows is crowded and rough. Energies are electronic, with no zero-point energy unless they say so. The slab is Hf24Si24, with its lowest 20 atoms held, in a cell of 1.07 nm² by 22.5 Å, with a dipole correction. Its k-mesh is 2×2 shifted for structures and 3×3 for energies, which are extrapolated from a Gaussian smearing of 0.2 eV. Each energy had a search for lower electronic states. rev-vdW-DF2's also tested for a magnet, and the other methods have spin only where it found one. Wavenumbers are with the slab held still, so by the reduced mass the stretch of a bond to one of its atoms is too low, by up to about half where that atom is much the lighter. Reactants and products are each at their lowest found, and apart, from runs that aren't among those timed here. Atoms count as bonded within 1.22 times the sum of their covalent radii plus 0.1 Å, and hollows of different stacking aren't told apart.", "search": "The learned potential PET-MAD began 18 scans and 40 guesses with the bonds half made, and refined the lowest, which it also tried at 24 other places. Another learned potential climbed from 32 copies of the lowest tops. DFT tried 3 of the lowest paths, and a lower one may exist. Moves between sites and conformers are taken to be faster than the step. One calculator jumped between all these structures, which is the likely cause of any warning on its trajectory's energy.", "known_errors": ["Against 15 barriers of small molecules on Ru, Rh, Ir and NiAl, derived from measurements (three are those of functionals that match molecular beams, one of them RPBE), the mean absolute error was 0.41 eV (46% of the mean size) in rev-vdW-DF2, 0.50 (55%) in r²SCAN+rVV10, 0.35 (39%) in optB88-vdW and 0.16 (18%) in RPBE. On average rev-vdW-DF2 put the 7 from the gas 0.56 eV (77%) too low, the 5 splittings on the surface 0.29 eV (31%) too low and the 3 recombinations 0.28 eV (22%) too high. In rev-vdW-DF2, 29 differences between them of over 0.2 eV (0.87 on average) were 58% off, and 86% had the right sign. So rev-vdW-DF2 missed our pass mark (0.2 eV and 25%, with differences under 50% off and 85% right in sign). RPBE met it. Trends between faces are barely tested. No measured case had a halogen, a precursor or a large ligand, or was on Mo or a silicide.", "A random 162 steps were searched again on PET-MAD alone, about three times as hard and from another seed. In rev-vdW-DF2 its top was over 0.1 eV lower (about 14% of a typical barrier) in 24, and that much higher in 11. Only 10 of the lower ones were converged saddles that lead to the products, and those were at most 0.5 eV lower.", "As a test of the program alone, VASP made r²SCAN+rVV10 single points on the same structures for 1099 steps of smaller fragments without spin. Its barriers differed from our DFT code's by a mean 0.004 eV (0.6% of their mean size), and by at most 0.03."], "outcome": "The top is a saddle that was converged on DFT's forces, with a negative curvature along its mode. DFT relaxations from its two sides gave the structures before and after it. Those could stop at 0.05 eV/Å, so either may be a shelf and no true minimum.", "top_above_the_reactants_eV": {"rev-vdW-DF2": 1.34, "r²SCAN+rVV10": 1.5, "optB88-vdW": 1.39, "RPBE": 1.63, "range": "0.29 eV, 20% of their mean size (0.16 eV without RPBE)"}, "reaction_energy_eV": {"rev-vdW-DF2": 0.7, "r²SCAN+rVV10": 0.81, "optB88-vdW": 0.76, "RPBE": 0.98, "range": "0.28 eV, 34% of their mean size (0.11 eV without RPBE)", "signs": "agree"}, "rates": {"about": "By transition-state theory, at kT/h over the highest in free energy of the top and the two sides, with no tunnelling, diffusion or count of equivalent paths. Where two fragments meet, a constant is per site, and is to be multiplied by both coverages. The adsorbate's atoms vibrate harmonically on a rigid slab, with imaginary modes and those under 50 cm⁻¹ raised to that, which understates the entropy of what is loosely bound.", "°C": [200, 300, 400], "forward": {"rev-vdW-DF2_zero_point_change_to_the_top_eV": -0.08, "rev-vdW-DF2_prefactor_over_the_top_at_300_°C_per_s": "6.4e+12", "log10_rate_constant_per_s": {"rev-vdW-DF2": [-0.7, 1.7, 3.4], "r²SCAN+rVV10": [-2.4, 0.3, 2.2], "optB88-vdW": [-1.2, 1.3, 3.0], "RPBE": [-3.7, -0.8, 1.3], "range": [3.0, 2.5, 2.1], "range_without_RPBE": [1.7, 1.4, 1.2]}}, "backward": {"rev-vdW-DF2_zero_point_change_to_the_top_eV": -0.04, "rev-vdW-DF2_prefactor_over_the_top_at_300_°C_per_s": "2.3e+13", "log10_rate_constant_per_s": {"rev-vdW-DF2": [6.9, 8.1, 9.0], "r²SCAN+rVV10": [6.4, 7.7, 8.6], "optB88-vdW": [6.9, 8.1, 9.0], "RPBE": [6.9, 8.1, 8.9], "range": [0.5, 0.4, 0.4], "range_without_RPBE": [0.5, 0.4, 0.4]}}}, "in_rev-vdW-DF2": {"apart": {"SiICH3*": "Si to 2 Hf and 1 Si; I to 1 Hf", "CH3*": "C to 2 Hf and 1 Si; H to 1 Hf (×2)", "SiI*": "Si to 2 Hf and 1 Si; I to 1 Hf"}, "along_the_path": {"before": {"eV_against_the_top_on_the_structures_mesh": -0.35, "parting_C1–Si5_Å": 1.98, "bonded": "C to 1 Hf; H to 1 Hf; Si to 1 Hf and 2 Si; I to 2 Hf and 1 Si"}, "top": {"eV_against_the_top_on_the_structures_mesh": 0.0, "parting_C1–Si5_Å": 2.71, "bonded": "C to 1 Hf; Si to 2 Hf and 2 Si; I to 2 Hf and 1 Si"}, "after": {"eV_against_the_top_on_the_structures_mesh": -0.22, "parting_C1–Si5_Å": 4.07, "bonded": "C to 1 Hf; Si to 1 Hf and 2 Si; I to 2 Hf"}}, "at_the_top": {"bonds_to_the_slab_Å": {"C1–Hf(s)": [2.3], "Si5–Si(s)": [2.38, 2.4], "Si5–Hf(s)": [3.03, 3.3], "I6–Si(s)": [2.87], "I6–Hf(s)": [3.06, 3.12]}, "own_bonds_Å": {"C1–H2": 1.1, "C1–H3": 1.1, "C1–H4": 1.12}, "bader_charge_e": -0.78, "bader_charges_e": {"C1": -0.48, "H2": 0.01, "H3": 0.0, "H4": -0.02, "Si5": 0.15, "I6": -0.46}, "work_function_eV": {"clean": 4.4, "with_it": 4.39}, "d_band_centre_of_the_bonded_atoms_when_clean_eV": 1.42, "largest_move_of_a_slab_atom_Å": 0.26, "wavenumbers_cm-1": "151i 51 55 91 97 139 194 222 299 320 468 571 1111 1327 1379 2735 2970 3027", "structure_Å": "C1 0.00 0.00 2.11; H2 0.52 0.79 2.67; H3 -0.82 -0.41 2.73; H4 0.74 -0.83 1.97; Si5 -2.08 1.57 1.37; I6 -0.36 4.17 1.97; Hf(s) -0.01 0.00 -0.18; Si(s) -1.76 2.06 -0.96; Hf(s) -4.46 2.08 -0.86; Si(s) -2.79 -0.19 -0.08; Hf(s) 0.67 3.28 -0.84; Hf(s) -2.33 4.61 -0.32; Si(s) -0.07 6.12 -0.12"}}, "run_times": ["a search for a fragment's poses with the learned potential PET-MAD (54 atoms): 295 s on 16 vCPUs (AMD EPYC).", "a search for a step's saddles with the learned potential PET-MAD (54 atoms): 1,115 s on 16 vCPUs (AMD EPYC).", "rev-vdW-DF2 search for a saddle and its ends in our DFT code, with the learned potential PET-MAD choosing the steps, 2 runs (54 atoms): 293 to 472 s each on 16 vCPUs (AMD EPYC, Intel Xeon).", "rev-vdW-DF2 relaxation of a slab in our DFT code (48 atoms): 69 s on 16 vCPUs (Intel Xeon).", "rev-vdW-DF2 single point on a slab in our DFT code, with a search for lower electronic states, 3 runs (48 to 54 atoms): 25 to 337 s each on 16 vCPUs (AMD EPYC, Intel Xeon).", "r²SCAN+rVV10 single point on a slab in our DFT code, with a search for lower electronic states, 2 runs (48 to 54 atoms): 90 to 246 s each on 16 vCPUs (AMD EPYC, Intel Xeon).", "optB88-vdW single point on a slab in our DFT code, with a search for lower electronic states, 2 runs (48 to 54 atoms): 50 to 105 s each on 16 vCPUs (AMD EPYC, Intel Xeon).", "RPBE single point on a slab in our DFT code, with a search for lower electronic states, 2 runs (48 to 54 atoms): 24 to 312 s each on 16 vCPUs (AMD EPYC, Intel Xeon).", "searches for saddles and their ends with a learned potential, and not DFT (54 atoms): 21 s on one shared H100.", "rev-vdW-DF2 force constants of an adsorbate by finite differences in our DFT code (54 atoms): 1,009 s on 16 vCPUs (Intel Xeon)."]}